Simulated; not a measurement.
{"formula": "MgTiO3", "space_group": "R-3", "property": "a first look at the phonon spectrum and its stability", "method": {"name": "harmonic phonons in a learned potential, starting from the crystal as relaxed in r²SCAN", "program": "the learned potential PET-MAD", "settings": {"potential": "PET-MAD"}, "run_in": "PET-MAD", "by_quantity": ["standard entropy: PET-MAD, harmonic, on a structure that the potential relaxed and DFT didn't, at 298 K", "heat capacity: PET-MAD, harmonic, at constant volume, on a structure that the potential relaxed and DFT didn't, at 298 K", "highest phonon at Γ without LO–TO splitting: PET-MAD, harmonic, on a structure that the potential relaxed and DFT didn't"], "in_general": "The potential, and not DFT, relaxes the crystal. Force constants come from moving each atom in a supercell. A potential has no electric fields or spins, so the LO–TO splitting is missing. In PET-MAD, 14 of 217 non-magnetic crystals known at room temperature have imaginary modes, and nine in ten of the stable ones' entropies lie within 8% of measured ones (CRC Handbook; Robie and Hemingway, 1995). The potential gives the forces, and no DFT is run. Our own scripts relax the crystal, and find the force constants and frequencies at the calculated wavevectors. phonopy interpolates, and the scripts sum over its modes."}, "notes": ["Harmonic phonons in the learned potential PET-MAD, which learned r²SCAN, from moving each atom in a supercell at least 10 Å across. The potential itself relaxed the crystal, to 10.22 Å³ per atom, and every value here is for that structure, which DFT didn't relax. The potential has no electric fields, so a polar insulator's LO–TO splitting is missing, and the top of its spectrum may be too low.", "Dispersion: every mode's frequency in cm⁻¹ along three lines from Γ, in the reciprocal axes of the conventional cell, up to the wave that doubles the primitive cell. A point with * is interpolated."], "structure": {"cell": {"a": 5.054, "c": 13.879}, "sites": [["Mg", "6c", 0, 0, 0.1454], ["Ti", "6c", 0, 0, 0.356], ["O", "18f", 0.0177, 0.3717, 0.92]], "relaxed_in": "r²SCAN", "starting_structure": "a measured one from the Crystallography Open Database"}, "values": {"has_no_imaginary_phonon_by_a_learned_potential": true, "lowest_optical_phonon_at_Γ_(negative_if_imaginary)_by_a_learned_potential_in_cm⁻¹": 227, "highest_phonon_at_Γ_without_the_LO_shift_by_a_learned_potential_in_cm⁻¹": 694, "lowest_phonon_among_the_waves_that_double_the_cell_(negative_if_imaginary)_by_a_learned_potential_in_cm⁻¹": 134, "most_imaginary_phonon_(negative_or_0_if_there_is_none)_by_a_learned_potential_in_cm⁻¹": 0, "top_of_the_phonon_spectrum_by_a_learned_potential_in_cm⁻¹": 764, "mean_phonon_frequency_by_a_learned_potential_in_cm⁻¹": 394, "ratio_of_the_lowest_phonon_gap's_upper_edge_to_its_lower_(1_if_there_is_no_gap)_by_a_learned_potential": 1, "zero-point_energy_by_a_learned_potential_in_meV_per_atom": 73.2, "vibrational_entropy_at_298_K_by_a_learned_potential_in_J/(K·mol_of_atoms)": 15.1, "harmonic_heat_capacity_at_298_K_by_a_learned_potential_in_J/(K·mol_of_atoms)": 18.4}, "notes_on_the_results": {"notes": ["Stability: no mode is imaginary at the wavevectors that were calculated, and the interpolation finds none between them, though it can miss a weak instability to a uniform strain.", "At Γ the optical modes are at 227, 267 (×2), 280 (×2), 304, 309, 318 (×2), 325 (×2), 349 (×2), 388, 400, 439 (×2), 474 (×2), 483, 493, 533 (×2), 626 (×2), 686 and 694 cm⁻¹. The whole spectrum's top is 764 cm⁻¹.", "On the zone's boundary, where a wave doubles the cell, the lowest mode at each point is 134 cm⁻¹ at q = (1/2, 0, 1/2), 135 cm⁻¹ at q = (0, 1/2, 1) and 141 cm⁻¹ at q = (0, 0, 3/2). The softest has 76% of its kinetic energy on Ti and 18% on O, and moves the atoms mostly perpendicular to c. Ti moves furthest. Here q is in the reciprocal axes of the conventional cell.", "The spectrum has no gap wider than 6 cm⁻¹.", "The mean frequency is 394 cm⁻¹. By element it is 318 for Mg, 321 for Ti and 443 for O. At 298 K the root-mean-square displacement along one axis, averaged over all directions, is 0.071 Å for Mg, 0.060 Å for Ti and 0.071 Å for O.", "The zero-point energy is 73.2 meV per atom, and the vibrational free energy, with it, is 55 meV per atom at 298 K, −17 at 600 K and −167 at 1000 K. At 298 K the entropy is 15.1 and the heat capacity at constant volume 18.4 J/(K·mol of atoms), which is 74% of 3R. These leave out anharmonicity, thermal expansion and any part of the electrons or spins.", "Along (ζ, 0, 0), ζ = 0: 0 (×3), 227, 267 (×2), 280 (×2), 304, 309, 318 (×2), 325 (×2), 349 (×2), 388, 400, 439 (×2), 474 (×2), 483, 493, 533 (×2), 626 (×2), 686, 694; ζ = 3/4*: 115, 159, 190, 208, 226, 236, 257, 277, 290, 304, 305, 321, 331, 360, 362, 373, 393, 403, 427, 447, 453, 467, 505, 546, 569, 585, 625, 640, 694, 758; ζ = 3/2: 135, 183, 198, 202, 221, 251, 252, 265, 281, 291, 296, 315, 342, 343, 365, 380, 394, 402, 415, 429, 458, 469, 504, 524, 590, 610, 631, 666, 712, 739.", "Along (ζ, ζ, 0), ζ = 0: as above; ζ = 1/3*: 159, 184, 191, 199, 222, 231, 263, 278, 288, 300, 310, 334, 339, 346, 358, 368, 391, 408, 410, 422, 451, 469, 485, 517, 575, 600, 649, 684, 736, 741; ζ = 1/2: 135, 183, 198, 202, 221, 251, 252, 265, 281, 291, 296, 315, 342, 343, 365, 380, 394, 402, 415, 429, 458, 469, 504, 524, 590, 610, 631, 666, 712, 739.", "Along (0, 0, ζ), ζ = 0: as above; ζ = 3/4*: 88 (×2), 141, 222, 226 (×2), 279 (×2), 292, 312 (×2), 342, 343 (×2), 366, 373 (×2), 423, 424 (×2), 476 (×2), 495, 546, 549 (×2), 614 (×2), 685, 734; ζ = 3/2: 141 (×2), 186 (×2), 222, 227, 276, 277 (×2), 313, 326 (×2), 366 (×2), 370 (×2), 371, 404 (×2), 436, 476 (×2), 503, 583 (×2), 583 (×2), 595, 721, 748."]}, "run_times": {"this_calculation": ["The learned potential PET-MAD, relaxation, and finite-displacement phonons in a supercell (80 atoms, 60 displacements): 24 s on 4 vCPUs (AMD EPYC).", "phonopy, phonon spectrum and thermal properties from given force constants (10 atoms): 3 s on 4 vCPUs (AMD EPYC).", "phonopy, phonon dispersion from given force constants (10 atoms): 2 s on 4 vCPUs (AMD EPYC).", "Together these used 1.9 vCPU-minutes."]}}